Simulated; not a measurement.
{"formula": "Pt3Ge", "space_group": "I4/mcm", "property": "orbital make-up of the electronic states", "method": {"name": "r²SCAN, with Löwdin's projections of the states", "program": "our DFT code", "known_error": "In our tests on 61 crystals, our DFT code and VASP agreed within 0.05 eV on a centre and 1 point on a share nine times in ten, but another choice of orbitals often changes a share by 10 to 60% of itself, and typically moves a centre by 0.1 eV, or by 0.3 for an early metal's d and 0.7 for a metal's p."}, "notes": ["Our DFT code projects the states on free atoms' orbitals, made orthogonal by Löwdin's method, and our own script averages over energy, so counts and shares are approximate.", "A shell's centre is the mean energy of the middle 80% of its filled states, over all its element's atoms, and its marks are the means around their 10% and 90% points. Its count includes its share of the bonds, so a formally empty shell has one too.", "Energies are from the Fermi level, and states are counted down to −12 eV, or −17 for Ge 4s and Ge 4p. A shell may have gaps between its marks, so its centre is a mean and needn't be a level. Weight in a distant band can pull a mark far out, and the centre too.", "Densities of states are of both spins, and are converged to about 5%, except beside narrow peaks and in dips. Those at the Fermi level are averaged over about 0.1 eV, so beside a steep edge they take in its tail.", "The rest of the states lies in shells that aren't named, such as most elements' outer s, or in no orbital, as between the atoms. Most metals' empty p shells aren't projected on, so their neighbours' counts and shares take in part of that weight.", "These states are calculated without spin–orbit coupling, which would split Pt 5d.", "The remaining notes are on the crystal's structure and ground state.", "A real form can lie above another if it is made at high pressure or temperature. DFT can also misrank two forms, as r²SCAN puts rutile above anatase, and hcp Co above bcc."], "caution": "The crystal's structure or ground state is in some doubt; see the notes after the results.", "values": {"filled_shells": {"Pt 5d": {"electrons_per_atom": 9.0, "centre_eV": -3.61, "lower_mark_eV": -6.2, "upper_mark_eV": -1.1}, "Ge 4s": {"electrons_per_atom": 1.5, "centre_eV": -9.71, "lower_mark_eV": -11.8, "upper_mark_eV": -1.9}, "Ge 4p": {"electrons_per_atom": 2.6, "centre_eV": -5.66, "lower_mark_eV": -7.8, "upper_mark_eV": -2.4}}, "states_at_the_fermi_level_per_eV_per_atom": 0.17, "mean_states_per_eV_per_atom_in_ranges_from_the_fermi_level": {"−1.5 to 0 eV": 0.72, "−0.3 to 0 eV": 0.42, "0 to 0.3 eV": 0.15, "0 to 1.5 eV": 0.4}, "shares_at_the_fermi_level_percent": {"Pt 5d": 86, "Ge 4p": 6, "Ge 4s": 3, "the rest": 5}, "states_at_the_fermi_level_per_eV_per_atom_of_its_element": {"Pt 5d": 0.19, "Ge 4s": 0.02, "Ge 4p": 0.041}}, "structure": {"cell": {"a": 5.531, "c": 7.989}, "sites": [["Pt", "4a", 0, 0, 0.25], ["Pt", "8h", 0.1914, 0.6914, 0], ["Ge", "4b", 0, 0.5, 0.25]], "relaxed_in": "r²SCAN", "starting_structure": "a calculated one from the Materials Project"}, "ground_state": {"method": "r²SCAN", "program": "our DFT code", "energy_above_hull_meV_per_atom": 13, "magnetic_order": "none"}, "notes_on_the_results": {"notes": ["Within 1.5 eV of the Fermi level the density of states, per eV and atom and averaged over about 0.1 eV, is highest (1.14) at −1.30 eV. Within 1.5 eV of the Fermi level it is lowest (0.13) at +0.10 eV.", "The remaining notes are on the crystal's structure and ground state.", "Another structure of this formula, one built by analogy with a form of Pt₃Si, in space group C2/m, lies 11 meV per atom below the crystal.", "Spin–orbit coupling takes the ground state's density of states at the Fermi level from 0.17 to 0.20 per eV per atom."]}, "run_times": {"this_property": ["Our DFT code, r²SCAN single point with density of states (8 atoms, 9×9×9 k-mesh, 17×17×17 k-mesh for the density of states): 21 s on 16 vCPUs (Intel Xeon)."]}}